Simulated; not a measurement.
{"formula": "Co10Ge3O16", "space_group": "R-3m", "property": "vacancy", "of": {"defect": "O vacancy", "charge": 0}, "method": {"name": "r²SCAN+U (U = 2.3 eV on Co) supercell, relaxed in a fixed cell", "program": "dft", "known_error": ""}, "notes": ["Only the neutral defect was calculated, though in a crystal with a gap a charged one may cost less.", "An element's sites are numbered in the order in which the structure lists them.", "The remaining notes are on the crystal's structure and ground state.", "In our tests on oxides, the gap in r²SCAN with a U missed measured ones by 0.5 eV on average, and was about as often too wide as too narrow.", "r²SCAN+U can choose the wrong magnetic order, or give one to a crystal that really has none."], "structure": {"cell": {"a": 5.961, "c": 28.994}, "sites": [["Co", "3a", 0, 0, 0], ["Co", "9d", 0.5, 0, 0.5], ["Co", "18h", 0.1633, 0.8367, 0.5853], ["Ge", "3b", 0, 0, 0.5], ["Ge", "6c", 0, 0, 0.311], ["O", "6c", 0, 0, 0.1236], ["O", "6c", 0, 0, 0.3727], ["O", "18h", 0.1496, 0.8504, 0.4622], ["O", "18h", 0.1639, 0.8361, 0.7079]], "relaxed_in": "r²SCAN+U (U = 2.3 eV on Co)", "starting_structure": "a measured one from the Crystallography Open Database"}, "values": {"formation_energy_with_its_atom_put_in_its_element_eV": null, "element_as": null, "change_of_net_moment_muB": null}, "ground_state": {"method": "r²SCAN+U", "program": "dft", "energy_above_hull_meV_per_atom": 0, "magnetic_order": "ferrimagnetic"}, "notes_on_the_results": {"notes": ["Its energy isn't settled. It changes how the orbitals are filled over 5.1 Å away, so the supercell has left the crystal's state. In a supercell of 87 atoms that repeats every 10.3 Å, the calculation gave 4.22 eV for the vacancy on O4, against O₂'s fitted energy. A lone vacancy's energy in this crystal may be very different, so nothing here counts as a value. A learned potential (PET-OMat) gave DFT its first guess."]}, "run_times": {"this_property": ["The learned potential PET-OMat, relaxations of a supercell with a vacancy (86 atoms, 6 defect positions): 2.8 min on 16 vCPUs (AMD EPYC).", "r²SCAN+U relaxation in a fixed cell, 21 runs (8 k-points, spin-polarised): from 2.6 min (86 atoms, 6 steps) to 13 min (86 atoms, 8 steps) on 16 vCPUs (Intel Xeon), summing to 2.4 h.", "r²SCAN+U single point (29 atoms, 24 k-points, spin-polarised): 40 s on 4 vCPUs (Intel Xeon).", "r²SCAN+U single point, 4 runs (spin-polarised): from 31 s (29 atoms, 81 k-points) to 4.8 min (86 atoms, 3×3×3 k-mesh) on 16 vCPUs (Intel Xeon), summing to 11 min.", "Together these used 43 vCPU-hours.", "Its runs, timed or not, include those on the perfect crystal, but not any shared ones behind its element's energy."]}}